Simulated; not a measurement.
{"formula": "LaNiI", "space_group": "P-3m1", "property": "effective masses", "method": {"name": "r²SCAN+rVV10 without spin–orbit coupling or phonons, as the bare bands' conductivity masses, averaged over each edge's carriers at 300 K", "program": "The DFT code and BoltzTraP2 26.3.1", "known_error": "We have no test on the edges of a gap that may lie between d levels, whose masses depend strongly on the functional."}, "notes": ["A carrier's mass is the harmonic mean over directions.", "The distance to the next band is the least at one k-point, among the states within 0.1 eV of the edge.", "Coordinates of k are in the reciprocal axes of the conventional cell."], "caution": "Some of these results are doubtful; see the notes after them.", "values": {"electron_mass_mₑ": 1.7, "electron_masses_by_direction_mₑ": {"in the ab plane": 1.5, "along c": 2.4}, "electron_density_of_states_mass_mₑ": 3.9, "effective_density_of_conduction_states_at_300_K_per_cm3": 1.9e+20, "conduction_bottom_at": "M", "distance_to_the_next_conduction_band_eV": 0.3, "hole_mass_mₑ": 1.5, "hole_masses_by_direction_mₑ": {"in the ab plane": 1.0, "along c": 7.8}, "hole_density_of_states_mass_mₑ": 7.1, "effective_density_of_valence_states_at_300_K_per_cm3": 4.7e+20, "valence_top_at": "near k = (0, 0.32, 0.5)", "distance_to_the_next_valence_band_eV": 0.68}, "structure": {"cell": {"a": 4.179, "c": 11.641}, "sites": [["La", "2c", 0, 0, 0.1604], ["Ni", "2d", "1/3", "2/3", 0.0159], ["I", "2d", "1/3", "2/3", 0.6468]], "relaxed_in": "r²SCAN+rVV10", "starting_structure": "a calculated one from the Alexandria database"}, "ground_state": {"method": "r²SCAN+rVV10", "program": "dft", "energy_above_hull_meV_per_atom": 31, "magnetic_order": "none"}, "notes_on_the_results": {"notes": ["The gap of these bands, 0.16 eV, is well under HSE06's with spin–orbit coupling, 0.33, but HSE06 can overstate the gaps of such compounds, so either may be the nearer.", "The remaining notes are on the crystal's structure and ground state.", "In r²SCAN+rVV10, a gap as narrow as this crystal's is often half the real one, or less."]}, "run_times": {"this_property": ["r²SCAN+rVV10 single point with band energies, 2 runs (6 atoms, 144 k-points): 8 s (bands at 1 k-point) and 16 s (bands at 50 k-points) on 4 vCPUs (Intel Xeon).", "r²SCAN+rVV10 single point with band energies, 4 runs (6 atoms, 144 k-points): from 7 s (bands at 247 k-points) to 17 s (bands at 320 k-points) on 16 vCPUs, summing to 48 s.", "BoltzTraP2, band interpolation and Boltzmann transport (6 atoms, 3 bands, 487 irreducible k-points): 10 s on 4 vCPUs (AMD EPYC).", "Together these used 15 vCPU-minutes."]}}